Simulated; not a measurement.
{"formula": "CaInAlF6", "space_group": "P312", "property": "Seebeck coefficient against doping and temperature", "of": {"carriers": "holes"}, "method": {"name": "Boltzmann equation at a constant relaxation time, on HSE06's bands with spin–orbit coupling, as our own script fitted them to its levels and r²SCAN's", "program": "The DFT code and BoltzTraP2 26.3.1", "known_error": "In our only tests with gaps over 1 eV in r²SCAN, on three oxides and TiCoSb, whose gaps reach 2.2 eV, it fell short of all 14 measured coefficients, typically by a third."}, "notes": ["BoltzTraP2 interpolated the bands from 119 k-points that symmetry leaves distinct, and misses further points near the edges by about 1 meV.", "Each mass is that of one parabolic band with as many holes and the same conductivity or Seebeck coefficient.", "The values without an axis are for grains of all orientations side by side.", "While one sign of carrier conducts, the coefficient depends on how the relaxation time changes with energy, and not on its length. The second set of values has scattering in proportion to the density of states, which in doped crystals missed measurements by more, nearly always falling short, and sometimes had the wrong sign.", "Doping only moves the Fermi level in the static crystal's bands, which is crude at 10²¹ per cm³. Phonon drag and polarons are left out, and whether the crystal can be so doped or so heated isn't calculated.", "The remaining notes are on the crystal's structure and ground state.", "The gap of a halide in r²SCAN is typically 25 to 35% too narrow, by our tests."], "caution": "Some of these results are doubtful; see the notes after them.", "structure": {"cell": {"a": 5.573, "c": 5.645}, "sites": [["Ca", "1a", 0, 0, 0], ["In", "1d", "1/3", "2/3", 0.5], ["Al", "1e", "2/3", "1/3", 0], ["F", "6l", 0.3904, 0.0725, 0.8172]], "relaxed_in": "r²SCAN", "starting_structure": "a calculated one from the Alexandria database"}, "values": {"net_doping_per_cm3": [1e+18, 1e+19, 1e+20, 1e+21], "seebeck_coefficient_microvolt_per_K": {"300 K": [644, 446, 255, 107], "600 K": [749, 551, 354, 170], "900 K": [791, 592, 394, 200]}, "seebeck_coefficient_with_scattering_by_density_of_states_microvolt_per_K": {"300 K": [572, 375, 185, 30], "600 K": [677, 479, 283, 111], "900 K": [753, 555, 358, 180]}, "seebeck_coefficient_by_axis_microvolt_per_K": {"a": {"300 K": [643, 446, 254, 102], "600 K": [744, 546, 350, 165], "900 K": [787, 588, 390, 196]}, "c": {"300 K": [645, 447, 256, 116], "600 K": [756, 558, 362, 179], "900 K": [797, 598, 400, 205]}}, "conductivity_over_relaxation_time_1e18_per_ohm_m_s": {"300 K": [0.013, 0.13, 1.2, 10], "600 K": [0.009, 0.09, 0.88, 7.6], "900 K": [0.0068, 0.068, 0.67, 6.0]}, "conductivity_over_relaxation_time_by_axis_1e18_per_ohm_m_s": {"a": {"300 K": [0.012, 0.12, 1.2, 9.4], "600 K": [0.0084, 0.084, 0.82, 7.0], "900 K": [0.0062, 0.062, 0.61, 5.5]}, "c": {"300 K": [0.014, 0.14, 1.3, 11], "600 K": [0.01, 0.1, 1.0, 8.9], "900 K": [0.0079, 0.079, 0.78, 7.2]}}, "fermi_level_below_the_valence_band_top_eV": {"300 K": [-0.13, -0.07, 0.0, 0.09], "600 K": [-0.33, -0.21, -0.09, 0.05], "900 K": [-0.55, -0.37, -0.19, 0.0]}, "conductivity_mass_in_electron_masses": {"300 K": [2.2, 2.2, 2.3, 2.8], "600 K": [3.1, 3.1, 3.2, 3.7], "900 K": [4.2, 4.2, 4.2, 4.7]}, "seebeck_mass_in_electron_masses": {"300 K": [3.2, 3.2, 3.3, 3.9], "600 K": [3.6, 3.6, 3.6, 3.7], "900 K": [3.3, 3.3, 3.3, 3.2]}, "highest_power_factor_over_relaxation_time_1e10_W_per_m_K2_s": {"300 K": 11, "600 K": 22, "900 K": 24}, "doping_at_that_power_factor_per_cm3": {"300 K": 9e+20, "600 K": 1e+21, "900 K": 1e+21}, "seebeck_coefficient_at_that_power_factor_microvolt_per_K": {"300 K": 112, "600 K": 170, "900 K": 200}, "gap_of_these_bands_eV": 5.09}, "ground_state": {"method": "r²SCAN", "program": "dft", "energy_above_hull_meV_per_atom": 85, "magnetic_order": "none"}, "notes_on_the_results": {"notes": ["The bands are r²SCAN's, corrected by a fit to HSE06's own levels at 43 k-points. Near the edges the fit misses a point that is left out of it by about 1 meV, on average.", "The bands have a gap of 5.09 eV, against a gap of 4.37 eV in r²SCAN with spin–orbit coupling.", "Within 0.3 eV of their top, the valence bands have maxima at a point near k = (0.33, 0.33, 0.18) (2 valleys) and at A (one valley, 0.13 eV lower). Here k is in the reciprocal axes of the conventional cell. Valleys with a barrier of under 15 meV between them count as one.", "The highest power factor is sought among the dopings of 10¹⁷ to 10²¹ per cm³ that give the coefficient the carriers' own sign, and leave the Fermi level within 0.5 eV of the gap. At 600 and 900 K it is still rising at one of those limits."]}, "run_times": {"this_property": ["r²SCAN+SOC single point with band energies, 2 runs (9 atoms, 4×4×4 k-mesh): 9 s (bands at 44 k-points) and 17 s (bands at 111 k-points) on 16 vCPUs (AMD EPYC).", "r²SCAN+SOC single point with band energies (9 atoms, 4×4×4 k-mesh, bands at 13 k-points): 17 s on 4 vCPUs (Intel Xeon).", "Gaussian-process model of a hybrid's correction to the bands, 3 runs: 1 to 2 s each on 4 vCPUs (AMD EPYC), summing to 5 s.", "HSE06+SOC single point with band energies, 2 runs (9 atoms, 4×4×4 k-mesh, light settings): 71 s (bands at 18 k-points) and 3.3 min (bands at 12 k-points) on 16 vCPUs.", "BoltzTraP2, band interpolation and Boltzmann transport (9 atoms, 6 bands, 119 irreducible k-points): 5 s on 4 vCPUs (AMD EPYC).", "BoltzTraP2, band interpolation and search for valleys (9 atoms, 6 bands, 119 irreducible k-points): 2 s on 4 vCPUs (AMD EPYC).", "Together these used 80 vCPU-minutes."]}}